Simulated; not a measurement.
{"fragment": "W(cyclo[CCHCHCHCHCH])", "formula": "WC6H5", "covered_by": "Si*, 18 in the cell, or 14.5 a nm²", "face": "tetragonal WSi₂(112)", "about": "Part of a network of reactions for the thermal atomic layer deposition of WSi2 on itself. The slab was cut from the crystal at rev-vdW-DF2's lattice (a = 3.226, c = 7.858 Å), and is 8.4 Å thick, with its lowest 57% of atoms held and Si outermost. In rev-vdW-DF2 it had the lowest surface energy of 19 endings of 9 low-index faces that aren't polar, each in its smallest cell, at chemical potentials midway between those of the film's equilibria with its two neighbouring solids. In rev-vdW-DF2's tests of this slab with Cl, CO and an adatom, a finer k-mesh than the energies' moved an energy of adsorption by up to 0.005 eV (0.3%), a wider cell (where the site was the same) by 0.04 eV (2.4%), and more held layers by 0.09 eV (5.5%), where the percentages are of those energies' mean size. Its outer atoms shift off their symmetric places, in patterns that lie within 0.02 eV a cell of one another. The film is taken to be this form of the crystal, though it may grow in another, or be amorphous.", "method": "Plane-wave PAW DFT in our DFT code. rev-vdW-DF2 made the structures and vibrations, from starts that learned potentials proposed, and r²SCAN+rVV10, optB88-vdW and RPBE are single points on those structures. optB88-vdW is close kin to rev-vdW-DF2, so their agreement shows little. RPBE has no dispersion, so it binds large fragments too weakly, to the slab and to each other. A star marks what is adsorbed. Energies are electronic, with no zero-point energy unless they say so. PET-MAD ran with D3 dispersion. The slab is W24Si60, with its lowest 48 atoms held, in a cell of 1.24 nm² by 27.5 Å, with a dipole correction. Its k-mesh is 2×2 shifted for structures and 3×3 for energies, which are extrapolated from a Gaussian smearing of 0.2 eV. Each energy had a search for lower electronic states. rev-vdW-DF2's also tested for a magnet, and the other methods have spin only where it found one. In a bond or a structure the slab's atoms are marked (s) and the layer's (l), and z is from the slab's highest atom under the layer alone. Atoms count as bonded within 1.22 times the sum of their covalent radii plus 0.1 Å, and hollows of different stacking aren't told apart. Wavenumbers are with the slab held still, so by the reduced mass the stretch of a bond to one of its atoms is too low, by up to about half where that atom is much the lighter. The layer is held still too, so the stretch of a heavy atom's bond to one of its light atoms can be several times too low. The layer serves as the surface. Its atoms stay near their places in the lowest arrangement found in which all touch the slab, and none of the slab's moves by over about 1.8 Å. Each energy is taken against that layer alone. Whatever the equation names is added to the whole layer. Whether such a layer would form, or last at a process's temperature, isn't tested here.", "the_layer_alone_in_rev-vdW-DF2": {"copies_by_their_bonds": {"Si to 1 Si": 7, "Si to 2 Si and 1 W": 6, "Si to 2 Si": 2, "Si to 1 Si and 1 W": 1, "Si to 3 Si and 1 W": 1, "Si to 3 Si": 1}, "contacts_of_bonding_length_between_copies": {"Si–Si": 27}, "it_rebuilds_the_face": "It moves atoms of the slab by up to about 1.4 Å."}, "known_errors": ["Against 9 binding energies of H, O and small molecules on Ru, Rh and Ir, derived from measurements, the mean absolute error was 0.33 eV (29% of the mean size) in rev-vdW-DF2, 0.49 (43%) in r²SCAN+rVV10, 0.33 (29%) in optB88-vdW and 0.29 (25%) in RPBE. In rev-vdW-DF2, all of them were too strong. RPBE's error is mostly that of NH₃ and two alkanes, which it binds too weakly or not at all. In rev-vdW-DF2, 7 differences between them of over 0.2 eV (0.61 on average) were 25% off, and 100% had the right sign. So rev-vdW-DF2 missed our pass mark (0.2 eV and 25%, with differences under 50% off and 85% right in sign). Trends between faces are barely tested. No measured case had a halogen, a precursor or a large ligand, or was on Mo or a compound.", "In all 26 whole reactions that were checked against tabulated enthalpies (of metal halides, carbonyls and RuO₄), all four methods put the way from the gaseous precursor to the film too far uphill, by a mean 1.6 to 1.9 eV a molecule (47% to 57% of the mean size). Their spread doesn't show this error, and how it's shared among the steps is unknown.", "That check is of clean faces. Among spectators only two values were checked, water's binding among O on Ru and CO's barrier to burning among O on Rh (with 0.44 of a layer, against the measured 0.5), and the mean absolute error was 0.18 eV (20% of the mean size) in rev-vdW-DF2, 0.33 (37%) in r²SCAN+rVV10, 0.18 (21%) in optB88-vdW and 0.27 (30%) in RPBE. These are too few for a pass.", "A lower arrangement may exist. A fragment that is no step's reactant has seldom had such a start.", "Of 161 random states and tops on covered faces, a search twice as long from another seed found one lower by over 0.1 eV for 29 (18%), by 1.12 eV at most, and only a higher one for 25. It found one for 1 of the 2 that had none.", "In 14 random cases with no spin in the narrower cells, VASP's r²SCAN+rVV10 gave the saddles' heights over their two ends within 0.008 eV of this program's on average (1.0% of their mean size), and 0.04 eV at worst."], "search": "The learned potential PET-MAD relaxed 112 starts, and then 96 changes to the lowest. Another learned potential relaxed the lowest again, with more starts. DFT relaxed 5 of the proposed structures.", "reaction": "W(solid) + 6 CH4(g) → W(cyclo[CCHCHCHCHCH])* + 9.5 H2(g)", "its_energy_eV": {"covered": {"rev-vdW-DF2": 6.26, "r²SCAN+rVV10": 7.2, "optB88-vdW": 6.39, "RPBE": 7.95, "range": "1.69 eV, 24% of their mean size (0.94 eV without RPBE)", "signs": "agree"}, "clean": {"rev-vdW-DF2": 5.34, "r²SCAN+rVV10": 6.04, "optB88-vdW": 5.42, "RPBE": 6.97}}, "rise_from_the_clean_face_eV": {"rev-vdW-DF2": 0.92, "r²SCAN+rVV10": 1.15, "optB88-vdW": 0.98, "RPBE": 0.98, "range": "0.23 eV, 23% of their mean size (0.23 eV without RPBE)", "signs": "agree"}, "in_rev-vdW-DF2": {"bonded": "W to 5 Si; C to 1 Si", "bonded_on_the_clean_face": "W to 5 Si and 2 W; C to 1 Si", "bonds_to_the_slab_Å": {"W1–Si(l)": [2.52, 2.58, 2.58, 2.65], "W1–Si(s)": [2.53], "C2–Si(l)": [1.93]}, "own_bonds_Å": {"W1–C2": 2.35, "W1–C3": 2.28, "C2–C3": 1.45, "W1–C5": 2.36, "C3–C5": 1.43, "W1–C7": 2.35, "C5–C7": 1.41, "W1–C9": 2.32, "C7–C9": 1.43, "W1–C11": 2.36, "C2–C11": 1.42, "C9–C11": 1.43}, "bader_charge_e": -0.34, "bader_charges_e": {"W1": 0.62, "C2": -0.69, "C3": -0.15, "C5": -0.1, "C7": -0.11, "C9": -0.14, "C11": -0.11}, "work_function_eV": {"the_layer_alone": 4.77, "with_it": 4.08}, "structure_Å": "W1 0.00 0.00 2.33; C2 1.11 -1.61 3.63; C3 1.71 -0.30 3.80; H4 2.77 -0.16 3.59; C5 0.96 0.79 4.34; H6 1.45 1.75 4.48; C7 -0.43 0.66 4.55; H8 -1.02 1.52 4.87; C9 -1.07 -0.59 4.30; H10 -2.14 -0.71 4.44; C11 -0.28 -1.72 3.92; H12 -0.79 -2.68 3.77; Si(s) -0.17 0.21 -0.19; Si(l) -1.16 -1.92 1.06; Si(l) 1.85 -1.02 0.85; Si(l) 1.14 2.06 1.11; Si(l) -1.64 1.81 1.72; Si(l) 1.96 -2.82 2.39"}, "doubts": ["Some of these results are doubtful; see the notes after them."], "notes_on_the_results": {"doubts": ["W(cyclo[CCHCHCHCHCH])* moves distant atoms of the slab or the layer by up to 0.63 Å, so its energy may include a change of the face itself."]}, "run_times": ["a search for a fragment's layers with the learned potential PET-MAD (113 atoms): 3,032 s on 16 vCPUs (AMD EPYC).", "anneals by molecular dynamics, and relaxations with a learned potential, and not DFT (102 atoms): 103 s on one shared H100.", "relaxations with a learned potential, and not DFT, 2 runs (102 to 114 atoms): 2 to 36 s each on one shared H100.", "rev-vdW-DF2 relaxation of a slab in our DFT code, 10 runs (102 to 114 atoms): 54 to 511 s each on 16 vCPUs (AMD EPYC, Intel Xeon).", "rev-vdW-DF2 single point on a slab in our DFT code, with a search for lower electronic states, 4 runs (102 to 114 atoms): 28 to 286 s each on 16 vCPUs (AMD EPYC).", "a search for a fragment's poses with the learned potential PET-MAD (114 atoms): 1,382 s on 16 vCPUs (AMD EPYC).", "r²SCAN+rVV10 single point on a slab in our DFT code, with a search for lower electronic states, 2 runs (102 to 114 atoms): 154 to 242 s each on 16 vCPUs (AMD EPYC).", "optB88-vdW single point on a slab in our DFT code, with a search for lower electronic states, 2 runs (102 to 114 atoms): 45 to 84 s each on 16 vCPUs (AMD EPYC, Intel Xeon).", "RPBE single point on a slab in our DFT code, with a search for lower electronic states, 2 runs (102 to 114 atoms): 51 to 150 s each on 16 vCPUs (AMD EPYC, Intel Xeon).", "rev-vdW-DF2 force constants of an adsorbate by finite differences in our DFT code, 2 runs (114 atoms): 764 to 932 s each on 16 vCPUs (AMD EPYC)."]}